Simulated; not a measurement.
{"formula": "GaN", "space_group": "F-43m", "property": "the optical frequencies, with the atoms that move in each", "method": {"name": "lattice dynamics at Γ, starting from the crystal as relaxed in RPBE", "program": "our DFT code", "run_in": "RPBE", "as_run": ["Our DFT code calculated the vibrations at Γ by perturbation theory in RPBE, for the relaxed crystal."], "in_general": "The harmonic frequencies at the zone centre of the primitive cell are calculated in the ground state's own method and magnetic order, for a metal or an insulator. They leave out the longitudinal shift, anharmonicity and the rest of the zone, so they can't show that a crystal is stable. Against 15 or more crystals' measurements, r²SCAN's and HSE06's highest frequency was typically 2 or 3% off, more if soft. Our DFT code gives the force constants, or VASP the forces on displaced atoms, from which our own scripts take them. The scripts impose the crystal's symmetry and the acoustic sum rule, and find the modes."}, "notes": ["Our DFT code calculated the vibrations at Γ by perturbation theory in RPBE, for the relaxed crystal."], "structure": {"cell": {"a": 4.584}, "sites": [["Ga", "4a", 0, 0, 0], ["N", "4c", 0.25, 0.25, 0.25]], "relaxed_in": "RPBE", "starting_structure": "a calculated one from the Open Quantum Materials Database"}, "values": {"lowest_optical_vibration_at_Γ_in_cm⁻¹": 503, "highest_vibration_at_Γ_without_the_longitudinal_shift_in_cm⁻¹": 503}, "notes_on_the_results": {"notes": ["Optical vibrations at Γ in cm⁻¹: 503 (×3). Its kinetic energy is 83% N and 17% Ga. In a polar crystal these are the transverse frequencies.", "Each element's frequency in cm⁻¹, if one of its atoms moved in every primitive cell, all in step, with the other atoms held, as a root mean square over sites and directions: Ga 206 and N 459. That leaves out the forces between an atom and its own copies, the nearest 3.2 Å away, so an atom that moved alone could be far faster. The root mean square of all the frequencies at Γ, with the three acoustic ones as zero, is 356 cm⁻¹."]}, "run_times": {"this_calculation": ["Our DFT code, RPBE DFPT Γ-point phonons with their ground state (2 atoms, 10×10×10 k-mesh): 3 s on 4 vCPUs (AMD EPYC)."]}}